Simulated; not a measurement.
{"material": "amorphous Zr₇₃La₂₁Ti₆ oxide", "nominal_atomic_percent": {"La": 7.25, "O": 65.46, "Ti": 2.07, "Zr": 25.22}, "how_its_cells_were_made": "The learned potential PET-MAD-S 1.6 cooled 6 melts of about 100 atoms (starting temperature 3800 to 4100 K) at 84 to 260 K/ps, with its pressure corrected to DFT's, to 45% of their starting temperature, and then to 300 K in a few ps. VASP, in r²SCAN+rVV10 without spin, then relaxed each glass's atoms and volume at 0 K. Springs kept the hot anions from pairing. So fast a quench leaves more disorder than a real glass has, and the composition may really crystallise or unmix.", "cell": "Number 1 of 6. One cell's values scatter about the glass's.", "atoms_in_the_cell": {"La": 8, "O": 66, "Ti": 2, "Zr": 25}, "structure": {"method": "A learned potential's quench, last relaxed in r²SCAN+rVV10 by our DFT code.", "cubic_cell_side_angstrom": 11.092, "positions_angstrom": {"La": [[0.77, 1.11, 6.84], [2.63, 8.01, 9.66], [10.28, 2.37, 2.59], [6.89, 1.35, 3.85], [0.87, 4.63, 7.26], [9.47, 10.26, 10.2], [5.4, 9.78, 0.82], [5.0, 5.82, 0.48]], "O": [[10.93, 1.08, 9.16], [0.55, 0.72, 3.82], [1.54, 3.25, 2.86], [4.18, 8.36, 7.81], [5.43, 3.69, 10.58], [7.08, 9.51, 10.06], [10.51, 10.35, 5.98], [7.6, 2.66, 7.5], [2.39, 2.87, 8.06], [0.21, 6.31, 0.07], [5.65, 1.23, 9.84], [9.63, 4.47, 3.7], [8.56, 5.5, 1.04], [1.27, 8.79, 4.94], [7.69, 8.46, 7.15], [7.85, 2.91, 1.92], [7.8, 10.56, 5.57], [5.8, 7.18, 5.58], [9.1, 10.35, 2.96], [4.06, 8.23, 2.38], [10.01, 7.65, 5.91], [1.09, 5.63, 4.9], [3.98, 0.93, 7.96], [3.52, 4.69, 6.16], [8.5, 1.34, 10.55], [6.24, 0.81, 1.54], [2.84, 0.68, 5.6], [6.57, 9.14, 3.66], [1.88, 6.98, 7.37], [9.02, 1.91, 4.58], [2.31, 3.47, 10.75], [1.17, 9.43, 2.34], [10.97, 3.77, 0.72], [6.55, 7.74, 1.6], [2.31, 1.1, 10.29], [4.31, 9.42, 5.22], [5.78, 10.17, 7.5], [3.95, 2.84, 4.22], [8.03, 6.72, 3.72], [1.72, 2.97, 5.51], [3.08, 0.42, 2.19], [7.52, 5.14, 6.87], [10.15, 6.02, 8.71], [7.41, 6.54, 9.08], [1.22, 6.66, 2.44], [9.26, 8.54, 0.76], [10.21, 2.74, 6.99], [10.09, 9.01, 8.18], [7.09, 3.68, 4.47], [0.25, 1.07, 0.75], [3.58, 6.63, 4.43], [10.8, 3.56, 9.41], [3.36, 9.84, 10.91], [5.0, 5.9, 8.21], [9.86, 5.22, 6.13], [8.45, 0.26, 8.09], [4.94, 7.84, 10.37], [8.13, 3.86, 9.78], [5.81, 5.42, 2.7], [10.22, 7.99, 3.17], [2.83, 6.12, 10.89], [1.82, 9.92, 7.64], [5.1, 3.12, 7.96], [5.55, 1.37, 5.93], [3.3, 5.02, 2.19], [0.69, 9.26, 10.86]], "Ti": [[0.76, 2.27, 10.49], [8.89, 10.02, 6.93]], "Zr": [[6.21, 1.08, 7.83], [10.8, 10.01, 3.92], [8.65, 3.55, 5.73], [2.72, 4.57, 4.12], [4.05, 6.61, 6.62], [1.9, 10.8, 0.71], [6.2, 8.22, 8.9], [0.56, 8.51, 6.87], [6.86, 2.18, 0.23], [8.23, 8.42, 2.55], [2.44, 1.54, 3.68], [6.29, 9.18, 5.68], [8.81, 6.62, 7.41], [9.75, 5.07, 10.58], [2.39, 7.98, 3.44], [1.69, 4.93, 0.99], [3.79, 2.57, 6.35], [6.54, 4.53, 8.48], [3.78, 2.41, 9.57], [0.03, 7.96, 1.18], [10.38, 6.25, 4.38], [9.24, 2.3, 8.79], [7.73, 4.81, 2.79], [3.69, 10.3, 6.91], [5.52, 7.22, 3.47]]}}, "density": {"method": "The volume that VASP's r²SCAN+rVV10 gave after the learned potential's quench.", "known_error": "It was 4% from the measured density (root mean square) in 45 oxide glasses and dense films.", "g_per_cm3": 5.53}, "thermal_conductivity": {"method": "Calculated by the harmonic theory of Allen and Feldman, in r²SCAN+rVV10 without spin, by our plane-wave PAW DFT code. That relaxed the cell's atoms again at its volume, to 0.003 eV/Å, and found its force constants by perturbation theory, at 500 eV and Γ. They were interpolated to 4×4×4 wavevectors, with the long-ranged forces of the Born charges. A mode's diffusivity sums its couplings to the others by the heat flux, and we gave that sum's delta function a Gaussian's standard deviation of 1.1 meV, which is four spacings of the lower half of the modes. The modes have Bose–Einstein statistics, and the structure is frozen at every temperature. Anharmonicity, the long free paths of sound waves, any electrons' heat and a film's interfaces are left out.", "known_error": "It usually reads low, and it failed its check on films. For about 55 bulk oxide glasses at room temperature, it gave a median 0.8 of the measured value, and 0.65 to 1.1 for eight in ten. About a quarter of those were measured as diffusivities, which we multiplied by our own heat capacities. For 19 oxide and nitride films the median was 0.8 too, but that range was 0.5 to 1.6, and it predicted the changes between one laboratory's films no better than assuming none. In–Zn and In–Ga–Zn oxides read 0.45 to 0.75, and no oxide of Hf or Zr could be checked. Other temperatures are nearly unchecked, and the cold values can be much lower still, as Si₃N₄'s was at 100 K.", "at_300_k_w_per_m_k": 0.845, "along_x_y_and_z_at_300_k_w_per_m_k": [0.895, 0.815, 0.824], "by_temperature_w_per_m_k": {"100 K": 0.416, "150 K": 0.582, "200 K": 0.702, "250 K": 0.786, "300 K": 0.845, "400 K": 0.916, "500 K": 0.955, "600 K": 0.979}}, "dielectric_response": {"method": "Perturbation theory in r²SCAN+rVV10 by our DFT code, on a shifted 2×2×2 mesh, with the ions' part from the harmonic modes at Γ. One soft mode can dominate that part in a cell.", "known_error": "These weren't themselves checked against measurements. In 356 oxide cells both constants were a median 2% above those of a method in VASP, whose static constant erred by about 25% against measured oxides. That one was 1.6 to 1.8 times too high for five of nine films with much La or Zr, and only 0.4 to 0.6 of the four highest measured constants, those of Nb₂O₅, SrTa₂O₆, LaLuO₃ and a bismuth borate.", "electronic_dielectric_constant": 4.49, "static_dielectric_constant": 20.8, "mean_born_charges_e": {"La": 4.3, "O": -2.54, "Ti": 4.46, "Zr": 4.97}}, "notes_on_the_results": {"remarks": ["1 of the 6 melts showed Bragg peaks at first, and ended amorphous only when cooled again, faster."]}, "run_times": ["r²SCAN+rVV10 relaxation, perturbation theory with a field and Allen–Feldman sums in our DFT code (101 atoms): 608 s on 16 vCPUs (AMD EPYC)."]}